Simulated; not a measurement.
{"series": "The residual resistivity of NiAl (CsCl type) with S on sites of Al", "what_changes": "their number", "about": "These values are gathered from the members' own records, and the series may have further members that aren't given here. A pair of members is compared in the methods that have both. The methods disagree on it if two put it in opposite orders, each by more than any stated margin, and it's otherwise too close to tell if one is within that margin. Signs are counted likewise. A percentage is null where the mean size is within the margin. Agreement between methods doesn't show that they're right.", "quantities": [{"quantity": "the residual resistivity, in µΩ·cm", "methods_and_checks": ["The Kubo–Greenwood formula on plane-wave DFT in VASP, with our own extrapolation from an added scattering rate η to none, in three random supercells of about 200 sites, with their atoms at rest after relaxations by a learned potential and then PBEsol. The cells' scatter leaves a value unsure by several per cent or more, in all the methods alike, so close members' order is unsure. We didn't calculate whether a crystal would hold so much disorder. We compared about 680 of our results with about 3 defects for each 100 sites, in PBEsol, with the dilute limit by another method and program, which they needn't match exactly. In hosts with ample carriers, about 530 defects with no spin gave a median of 0.99 times that limit, with four fifths between 0.78 and 1.22 times, and all between 0.3 and 2.5. Another 70 weak scatterers, whose limit is under 5 µΩ·cm, gave 0.8 to 2.3 times, and 34 that were run with spin 0.2 to 1.9. In semimetals and other hosts with few carriers, 46 gave 0.1 to 3.3 times. That leaves out the cases that we call unresolved and ten whose guests lay in another place, and no larger amount was compared. The functionals share these errors, so their spread is no bound on them. This method narrowly passed its lab check on crystals. r²SCAN (or PBEsol, for three with moments) was off by a factor of 1.32 on average, where our limit for passing is 1.35, against the measured residual resistivities of 21 crystals with 2 to 26% of vacancies or solutes. It gave 0.6 to 1.3 times the measured value, but 3.5 times for one nitride whose perfect crystal is unstable. It put in the right order all ten pairs that differ only in amount, and whose measured values differ by over 20%. None had interstitials or exchanged atoms, and none was of NiAl, TiN, Ru, Mo, Rh or Ir."], "members": [{"member": "2.8 for each 100 of all its sites, which is 6% of its Al sites", "r²SCAN": 22.5, "PBEsol": 22.3, "LDA": 22.2}, {"member": "6.1 for each 100 of all its sites, which is 12% of its Al sites", "note": "In the relaxation up to 7 of a cell's atoms on sites moved by over 0.6 Å, so many of its defects may have changed their form, and the name says only how they began. A relaxation stopped early, with forces of up to 0.09 eV/Å and pressures of up to 0.3 GPa.", "r²SCAN": 55.0, "PBEsol": 53.7, "LDA": 53.6}, {"member": "11.8 for each 100 of all its sites, which is 24% of its Al sites", "note": "In the relaxation up to 14% of a cell's atoms on sites moved by over 0.6 Å, so the lattice has partly rebuilt itself, and the name says only how it began. A relaxation stopped early, with forces of up to 0.12 eV/Å and pressures of up to 0.5 GPa.", "r²SCAN": 133.0, "PBEsol": 126.0, "LDA": 126.0}], "agreement": {"margin": 2.0, "all methods": {"on_each_member's_sign": {"agree": 3, "disagree": 0}, "on_each_pair's_order": {"agree": 3, "disagree": 0}}, "PBEsol against r²SCAN": {"on_each_member's_sign": {"agree": 3, "disagree": 0}, "on_each_pair's_order": {"agree": 3, "disagree": 0}, "mean_difference": -2.83, "mean_absolute_difference_as_percent_of_the_mean_size": 4.0, "mean_absolute_difference_in_changes_between_members_as_percent_of_their_mean_size": 6.2}, "LDA against r²SCAN": {"on_each_member's_sign": {"agree": 3, "disagree": 0}, "on_each_pair's_order": {"agree": 3, "disagree": 0}, "mean_difference": -2.9, "mean_absolute_difference_as_percent_of_the_mean_size": 4.1, "mean_absolute_difference_in_changes_between_members_as_percent_of_their_mean_size": 6.1}}}]}